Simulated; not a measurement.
{"formula": "Ba2EuV2O8", "space_group": "R-3m", "property": "electric field gradients and quadrupole couplings", "method": {"name": "r²SCAN", "program": "dft", "known_error": "In our tests on 74 crystals, none a known magnet or with a U, 83 quadrupole couplings lay typically 10% from the measured ones, but small ones can be far off, and in four salts with nearly degenerate d orbitals Fe's Mössbauer splittings were mostly 1.6 to 3 times too large."}, "notes": ["The gradients are for atoms at rest. Vzz is the tensor's principal value of largest size. A coupling is the size of eQVzz/h, for the isotope's tabulated quadrupole moment Q (Stone, IAEA, INDC(NDS)-0833, 2021). A site's number counts its element's sites in the structure's order.", "Spin–orbit coupling is left out, which can move the gradients at and beside Eu. In our tests it moved some heavy elements' by next to nothing, and Bi's in Bi₂Se₃ by over half.", "We haven't compared a gradient at Eu with measurement, so the known error doesn't cover it.", "The gradients are those of the magnetic state, whose order, uneven filling of the orbitals or slight distortion can give a site a gradient or an asymmetry that the structure's symmetry forbids. Where it makes a site's atoms differ, the largest is given. An NQR line leaves out the hyperfine field of that order, which would split it.", "The remaining notes are on the crystal's structure and ground state.", "r²SCAN can make the volume of a compound of divalent Eu 5% too small.", "r²SCAN puts europium's filled 4f states too high, so the real gap may be much wider than r²SCAN's.", "r²SCAN can choose the wrong magnetic order, or give one to a crystal that really has none."], "caution": "The crystal's structure or ground state is in some doubt; see the notes after the results.", "values": {"sites": {"Ba": {"Vzz_1e21_V_per_m2": -15.7, "asymmetry": 0.0, "isotope": "137Ba", "quadrupole_coupling_size_MHz": 89.4, "highest_NQR_line_MHz": 44.7}, "Eu": {"Vzz_1e21_V_per_m2": -23.2, "asymmetry": 0.0, "isotope": "151Eu", "quadrupole_coupling_size_MHz": 506, "highest_NQR_line_MHz": 152}, "V": {"Vzz_1e21_V_per_m2": -0.4, "asymmetry": 0.0, "Vzz_axis": "along c (towards a neighbouring O)", "isotope": "51V", "quadrupole_coupling_size_MHz": 0.5, "highest_NQR_line_MHz": 0.107}, "O1": {"Vzz_1e21_V_per_m2": 0.51, "asymmetry": 0.0, "isotope": "17O", "quadrupole_coupling_size_MHz": 0.316, "highest_NQR_line_MHz": 0.095}, "O2": {"Vzz_1e21_V_per_m2": -1.2, "asymmetry": 0.52, "isotope": "17O", "quadrupole_coupling_size_MHz": 0.742, "highest_NQR_line_MHz": 0.212}}}, "structure": {"cell": {"a": 5.727, "c": 21.003}, "sites": [["Ba", "6c", 0, 0, 0.2029], ["Eu", "3a", 0, 0, 0], ["V", "6c", 0, 0, 0.4027], ["O", "6c", 0, 0, 0.3224], ["O", "18h", 0.1694, 0.8306, 0.0962]], "relaxed_in": "r²SCAN", "starting_structure": "a calculated one from the Open Quantum Materials Database"}, "ground_state": {"method": "r²SCAN", "program": "dft", "energy_above_hull_meV_per_atom": 37, "magnetic_order": "ferromagnetic", "kind_of_order_is_decided_in_this_method": false}, "notes_on_the_results": {"notes": ["By Löwdin's projections, V's d orbitals hold 3.31 electrons, and dxy + dx²−y² − (dxz + dyz)/2 − dz² is −0.03, with z along the axis of Vzz. These counts move charge from anions to cations, so they compare only between sites with like neighbours, and to about 0.03 electron. A positive imbalance makes Vzz more positive, but uneven p orbitals, which aren't counted, often outweigh it.", "The remaining notes are on the crystal's structure and ground state.", "The magnetic order is undecided, since the lowest states are too close to rank with confidence."]}, "run_times": {"this_property": ["r²SCAN single point with electric field gradients (13 atoms, 196 k-points, spin-polarised): 83 s on 4 vCPUs (Intel Xeon).", "r²SCAN single point (13 atoms, 196 k-points, spin-polarised): 3.6 min on 4 vCPUs (Intel Xeon).", "Together these used 20 vCPU-minutes."]}}